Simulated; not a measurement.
{"formula": "MnNi6Zn2", "space_group": "Fmmm", "property": "Bader charges", "method": {"name": "r²SCAN, with Bader's analysis of the density", "program": "our DFT code", "known_error": "In our tests on over 100 crystals, our DFT code's and VASP's mean charges of an element differed by 0.01 e in the median, and by about 0.3 e at most, in perchlorates, where our DFT code's match a calculation with all the electrons."}, "notes": ["A Bader charge is not an oxidation state: in a salt it's usually smaller, and in an alloy it also counts how the atoms share the space.", "Our own script averages the atoms' charges, and gives any maximum of the density on a bond between two like atoms of a non-metal or metalloid to those atoms.", "Electrons between the atoms, as in an electride, count as an atom's unless the density has a maximum there.", "The remaining notes are on the crystal's structure and ground state.", "r²SCAN can give a metal moments that are too large, or that the real one lacks, and can choose the wrong order."], "structure": {"cell": {"a": 3.633, "b": 10.298, "c": 10.9}, "sites": [["Mn", "4a", 0, 0, 0], ["Ni", "8h", 0, 0.3306, 0], ["Ni", "16m", 0, 0.1713, 0.1654], ["Zn", "8i", 0, 0, 0.3319]], "relaxed_in": "r²SCAN", "starting_structure": "a calculated one from the Alexandria database"}, "values": {"mean_charges_e": {"Mn": 0.63, "Ni": -0.16, "Zn": 0.17}, "mean_basin_volumes_Å3": {"Mn": 10.5, "Ni": 11.5, "Zn": 11.2}}, "ground_state": {"method": "r²SCAN", "program": "our DFT code", "energy_above_hull_meV_per_atom": 71, "magnetic_order": "ferromagnetic"}, "run_times": {"this_property": ["Our DFT code, r²SCAN single point with Bader charges (9 atoms, 900 k-points, spin-polarised): 38 s on 16 vCPUs (AMD EPYC)."]}}